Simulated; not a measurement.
{"formula": "MgTe", "space_group": "P6_3mc", "property": "relaxed structure and ground state", "method": {"name": "PBE", "program": "dft", "in_general": "The crystal is relaxed with density functional theory in a plane-wave PAW code, using PBE, a GGA functional, with spin. DFT starts from a learned potential's guess (PET-MAD or PET-OMat) where that lies near the starting structure, and from the starting structure too where the guess goes far. A few collinear magnetic orders are tried wherever a moment survives, and the relaxation keeps the starting symmetry unless such an order lowers it. All this is at 0 K, for perfectly ordered crystals, without zero-point energy, spin–orbit coupling, a Hubbard U or long-range dispersion forces.", "caveats": ["Spin–orbit coupling, which is left out, may narrow this gap. In our tests on 257 tellurides, pooled over methods from PBE and r²SCAN to hybrids and G₀W₀, it took 0.2 eV off the gap in the median, and up to 0.6."]}, "structure": {"cell": {"a": 4.61, "c": 7.499}, "sites": [["Mg", "2b", "1/3", "2/3", 0], ["Te", "2b", "1/3", "2/3", 0.3766]], "relaxed_in": "PBE", "starting_structure": "a measured one from the Crystallography Open Database", "before_relaxation": {"space_group": "P6_3mc", "cell": {"a": 4.54, "c": 7.395}, "sites": [["Mg", "2b", "1/3", "2/3", 0], ["Te", "2b", "1/3", "2/3", 0.37]]}}, "values": {"volume_Å3_per_atom": 34.51, "density_g_per_cm3": 3.65, "formation_energy_eV_per_atom": -0.882, "band_gap_eV": 2.37, "least_direct_gap_eV": 2.37, "magnetic_order": "none"}, "measured": ["Measured at an unlisted temperature: a = 4.540 Å and c = 7.395 Å (Klemm and Wahl, Zeitschrift für anorganische und allgemeine Chemie 266, 289, 1951; COD 1538744). The relaxed volume is 4.6% larger. In the measured cell, the relaxed fractional coordinates put every atom within 0.03 Å of its measured place."], "notes_on_the_results": {"notes": ["Relaxed MgTe: space group P6_3mc, 4 atoms in the primitive cell, 34.51 Å³ per atom, 3.65 g/cm³", "Neighbours: Mg has 4 Te at 2.82 Å [MgTe₄ tetrahedron]. Te has 4 Mg at 2.82 Å.", "Formation energy: −0.882 eV per atom, from hcp Mg (space group P6_3/mmc) and trigonal Te (space group P3_121).", "Magnetism: no moments survive from a start with parallel spins.", "Band gap (PBE): 2.37 eV, direct, at Γ. Spin–orbit coupling, which is left out, may narrow this gap. In our tests on 257 tellurides, pooled over methods from PBE and r²SCAN to hybrids and G₀W₀, it took 0.2 eV off the gap in the median, and up to 0.6."]}, "run_times": {"this_calculation": ["PBE single point, 2 runs (4 atoms): 2 s (75 k-points, spin-polarised) and 2 s (320 k-points) on 4 vCPUs (AMD EPYC).", "PBE relaxation (4 atoms, 75 k-points, 4 steps): 3 s on 4 vCPUs (AMD EPYC).", "PBE single point with band energies, 2 runs (4 atoms, 75 k-points): 1 s (bands at 3 k-points) and 3 s (bands at 60 k-points) on 4 vCPUs (AMD EPYC).", "Together these used 44 vCPU-seconds."]}}